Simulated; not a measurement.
{"material": "amorphous SiO₂/largely crystalline HfO₂ with an oxide layer of Lu", "family": "dipole layers between amorphous silica and largely crystalline hafnia", "design": {"dopant": "Lu", "codopant": null, "share": 50}, "added_cations_1e14_per_cm2": {"Lu": 7.26}, "method": "Learned potentials made this structure. NEP89 quenched the two films, and PET-MAD relaxed them, and then, with every mass set to 25 u, melted the middle of the stack at 5000 K, held it at 3200 K for 4.5 ps, cooled it to 1400 K in 9 ps and then to 100 K, and relaxed it. r²SCAN at 500 eV (PAW, Γ point, dipole correction) then relaxed it for up to 12 steps, towards 0.12 eV/Å. Atoms tagged 0 stayed where the potentials put them, and those tagged 2 moved as one body. The undoped stacks' and crystalline oxides' values were calculated beforehand in the DFT code, with the same PAW files. A threshold shift is the vacuum step of a blank, which is the same stack with a layer of HfO₂, less this stack's.", "check_against_measurements": "This method missed its check: for six elements, differences between mean shifts were 0.32 V off, where 0.25 was allowed and predicting no change gives 0.44. That supports a large change's direction, and not its size. The other quantities are unchecked. No measured shift was compared for Lu.", "limits": "There is no silicon channel, gate metal or fixed charge, and the layer was put at the interface by hand. The potentials have no explicit long-range electrostatics. PET-MAD's energies favour large dipoles more than r²SCAN's do, so it probably exaggerates differences between layers. The slab's free faces can set its gap. The melt's height is fixed by an assumed volume for each oxide, which the added thickness mostly repeats.", "note": "This is one small glass. Its step scatters from glass to glass by 0.6 to 1.2 V, depending on the layer, so only the mean of many is a prediction. A state's shares are as the DFT code divides it among the atoms, and another division would give other shares.", "zero_of_the_shifts": "The blank only adds HfO₂ to HfO₂, which should shift nothing, yet its vacuum step lies 0.26 ± 0.05 V from that of the stack with no layer, for an unknown cause. So the zero of these shifts is unsure by about that much, and those from the blank were mostly more negative than the measured ones. This layer's mean shift is negative from the blank and positive from the stack with no layer, so the calculation doesn't show which way it moves a threshold.", "threshold_shift_of_all_cells_V": {"mean": -0.252, "standard_error": 0.076, "cells": 128, "mean_from_the_stack_with_no_layer": 0.013}, "r2SCAN": {"vacuum_step_hafnia_less_silica_eV": -1.412, "slab_gap_eV": 4.077, "highest_filled_state_shares": {"Si": 0.01, "O": 0.92, "Hf": 0.02, "Lu": 0.05}, "lowest_empty_state_shares": {"Si": 0.0, "O": 0.39, "Hf": 0.6, "Lu": 0.0}, "threshold_shift_V": 0.016, "largest_force_left_eV_per_angstrom": 0.108, "dopants": {"Lu": {"effective_coordination_number": 4.96, "oxygen_bond_angstrom": 2.186, "share_of_its_oxygens_on_Si": 0.41, "share_of_its_oxygens_on_Hf": 0.62}}, "Si_O_Si_bridges": 42, "oxygens_on_one_Si": 12, "O_O_bonds": 0}, "structure_from_the_learned_potentials": {"cell_angstrom": [10.5, 10.5, 29.0], "elements": "Si O O Si O O O O O O O O O O Si O O O O Si O Si O Si O O O Si O O Si O Si Si O O O O O Si O O Si Si Si Si Si O O O O O O Si Si O O O Si Si Si Si O O O O O O Si Si O O O O Hf O O Hf Hf O O Hf O O O O O Hf Hf O O Hf Hf O O Hf O O O O O Hf O O O Hf Hf Hf O O Hf O O O Hf O O O O O O O O Hf O Hf Hf Hf Hf O O O O O O O O Hf Hf Hf Hf O O O O Lu O O Lu O O Lu O Lu Lu O O Lu Lu O O O O Lu", "tags": "10011111001101001000000010101101100110010001010000011001001111001111100122122122222111111222112121112121222112121222112211221121211122121222111111111111111111111111", "positions_angstrom": [[5.102, 5.018, 9.882], [6.033, 1.217, 6.346], [3.886, 8.082, 8.662], [2.81, 3.158, 11.159], [9.83, 0.559, 9.785], [1.711, 9.004, 12.194], [7.773, 9.51, 10.249], [6.418, 4.214, 10.424], [4.447, 2.524, 8.072], [1.002, 2.716, 5.309], [5.14, 1.965, 11.138], [9.417, 4.745, 12.283], [8.086, 0.843, 8.032], [1.678, 7.732, 9.853], [3.244, 1.565, 8.602], [6.092, 9.52, 7.878], [9.629, 10.5, 16.067], [9.304, 9.105, 8.081], [6.905, 5.936, 6.074], [1.547, 9.244, 5.913], [5.449, 5.414, 8.325], [9.769, 4.477, 8.542], [0.288, 3.91, 7.441], [2.596, 6.413, 6.036], [7.613, 1.775, 10.502], [10.462, 9.365, 5.634], [9.997, 8.574, 10.749], [6.982, 0.121, 7.048], [5.753, 5.957, 13.25], [3.749, 4.254, 10.356], [2.14, 1.703, 5.924], [2.262, 8.23, 14.642], [5.193, 7.02, 12.154], [4.805, 9.402, 8.849], [7.857, 9.764, 5.98], [9.106, 3.118, 9.056], [4.006, 7.904, 12.7], [8.753, 5.523, 7.851], [1.642, 5.239, 5.438], [10.105, 1.346, 15.261], [5.622, 3.816, 6.173], [9.032, 7.354, 6.017], [8.516, 5.862, 6.287], [6.519, 2.757, 11.171], [4.952, 2.414, 6.522], [8.674, 1.615, 9.324], [9.152, 8.893, 6.445], [4.192, 6.049, 6.016], [2.104, 0.169, 5.372], [2.278, 7.878, 5.331], [9.487, 4.816, 5.426], [2.636, 1.967, 10.047], [1.162, 1.698, 14.995], [5.515, 5.344, 6.689], [2.284, 7.912, 8.413], [5.247, 9.531, 10.42], [2.138, 6.531, 7.591], [2.01, 1.713, 7.56], [9.275, 9.526, 9.656], [0.931, 7.998, 11.237], [2.89, 8.956, 13.366], [0.241, 5.076, 11.369], [3.814, 0.082, 8.44], [1.738, 9.137, 7.516], [10.352, 5.28, 9.808], [3.718, 6.252, 16.648], [4.97, 6.418, 10.687], [9.114, 1.179, 13.949], [6.595, 9.452, 11.334], [0.465, 4.179, 5.851], [3.65, 2.209, 5.574], [6.626, 7.88, 11.919], [7.32, 10.091, 23.625], [2.072, 3.08, 23.642], [7.67, 8.324, 19.529], [2.072, 10.084, 23.63], [4.516, 6.577, 23.691], [2.392, 8.163, 19.521], [5.944, 3.08, 22.151], [9.76, 3.084, 23.688], [7.32, 3.087, 23.618], [0.699, 10.085, 22.158], [9.761, 6.587, 23.682], [2.625, 4.863, 14.643], [8.049, 5.148, 14.659], [8.921, 8.063, 17.787], [3.404, 3.19, 19.618], [2.795, 2.933, 14.817], [7.39, 4.83, 19.488], [2.072, 6.587, 23.641], [4.516, 3.075, 23.686], [0.702, 3.086, 22.167], [2.21, 4.8, 19.63], [8.599, 3.016, 19.312], [10.085, 4.835, 21.873], [5.354, 10.114, 17.814], [2.108, 8.332, 21.678], [1.359, 10.019, 19.899], [8.755, 10.214, 19.357], [3.479, 6.358, 19.445], [7.356, 8.334, 21.673], [10.185, 6.532, 18.38], [10.083, 8.336, 21.867], [0.983, 6.58, 20.07], [2.111, 4.837, 21.685], [8.614, 8.335, 23.255], [3.364, 1.327, 23.263], [7.501, 1.346, 19.62], [3.8, 0.914, 18.465], [7.358, 4.842, 21.669], [4.8, 2.856, 18.228], [4.515, 10.077, 23.689], [6.209, 10.098, 19.939], [9.761, 10.085, 23.681], [8.611, 1.335, 23.252], [7.355, 1.336, 21.667], [6.348, 1.476, 17.965], [3.525, 3.2, 16.748], [10.084, 1.338, 21.868], [4.828, 1.328, 21.867], [3.578, 10.374, 13.585], [6.4, 8.363, 17.993], [4.834, 4.831, 21.876], [3.364, 8.327, 23.264], [6.174, 3.031, 20.079], [5.054, 6.762, 18.041], [8.612, 4.835, 23.255], [2.102, 1.442, 19.492], [5.946, 10.081, 22.156], [0.907, 3.117, 20.048], [4.811, 2.955, 14.597], [1.139, 8.056, 17.963], [2.108, 1.34, 21.679], [4.832, 8.329, 21.873], [3.926, 8.654, 18.334], [7.321, 6.586, 23.634], [6.221, 6.628, 19.938], [0.702, 6.586, 22.164], [5.95, 6.581, 22.161], [3.367, 4.828, 23.269], [8.241, 6.559, 16.085], [6.259, 6.359, 16.344], [8.195, 7.877, 14.484], [3.094, 2.64, 12.675], [0.727, 1.387, 18.045], [1.843, 6.578, 15.744], [1.368, 3.939, 11.422], [8.748, 6.562, 19.874], [10.119, 3.262, 17.876], [6.066, 10.198, 15.95], [6.942, 2.935, 12.734], [7.728, 9.985, 14.707], [1.002, 4.915, 18.026], [8.684, 3.311, 13.774], [10.356, 9.87, 17.966], [10.273, 6.426, 16.228], [5.734, 4.697, 18.216], [4.898, 5.128, 15.16], [7.955, 6.387, 12.976], [8.61, 5.168, 17.787], [0.674, 6.552, 11.951], [6.649, 10.317, 12.702], [9.483, 2.754, 15.883], [4.965, 1.369, 13.129]]}, "structure_after_r2SCAN": {"cell_angstrom": [10.5, 10.5, 29.0], "elements": "Si O O Si O O O O O O O O O O Si O O O O Si O Si O Si O O O Si O O Si O Si Si O O O O O Si O O Si Si Si Si Si O O O O O O Si Si O O O Si Si Si Si O O O O O O Si Si O O O O Hf O O Hf Hf O O Hf O O O O O Hf Hf O O Hf Hf O O Hf O O O O O Hf O O O Hf Hf Hf O O Hf O O O Hf O O O O O O O O Hf O Hf Hf Hf Hf O O O O O O O O Hf Hf Hf Hf O O O O Lu O O Lu O O Lu O Lu Lu O O Lu Lu O O O O Lu", "tags": "10011111001101001000000010101101100110010001010000011001001111001111100122122122222111111222112121112121222112121222112211221121211122121222111111111111111111111111", "positions_angstrom": [[5.079, 4.989, 9.856], [6.033, 1.217, 6.346], [3.886, 8.082, 8.662], [2.851, 3.086, 11.147], [9.836, 0.532, 9.793], [1.674, 8.961, 12.202], [7.764, 9.452, 10.181], [6.41, 4.21, 10.428], [4.447, 2.524, 8.072], [1.002, 2.716, 5.309], [5.157, 1.875, 11.021], [9.448, 4.58, 12.118], [8.086, 0.843, 8.032], [1.668, 7.737, 9.848], [3.244, 1.565, 8.602], [6.092, 9.52, 7.878], [9.718, 10.201, 15.74], [9.304, 9.105, 8.081], [6.905, 5.936, 6.074], [1.547, 9.244, 5.913], [5.449, 5.414, 8.325], [9.769, 4.477, 8.542], [0.288, 3.91, 7.441], [2.596, 6.413, 6.036], [7.673, 1.783, 10.52], [10.462, 9.365, 5.634], [9.975, 8.529, 10.753], [6.982, 0.121, 7.048], [5.709, 5.83, 13.084], [3.761, 4.176, 10.314], [2.14, 1.703, 5.924], [2.267, 8.186, 14.624], [5.141, 6.97, 12.083], [4.805, 9.402, 8.849], [7.857, 9.764, 5.98], [9.118, 3.114, 9.056], [3.99, 7.859, 12.675], [8.753, 5.523, 7.851], [1.642, 5.239, 5.438], [10.171, 1.065, 14.952], [5.622, 3.816, 6.173], [9.032, 7.354, 6.017], [8.516, 5.862, 6.287], [6.495, 2.713, 11.111], [4.952, 2.414, 6.522], [8.701, 1.602, 9.316], [9.152, 8.893, 6.445], [4.192, 6.049, 6.016], [2.104, 0.169, 5.372], [2.278, 7.878, 5.331], [9.487, 4.816, 5.426], [2.611, 1.912, 10.043], [1.214, 1.469, 14.746], [5.515, 5.344, 6.689], [2.284, 7.912, 8.413], [5.227, 9.499, 10.415], [2.138, 6.531, 7.591], [2.01, 1.713, 7.56], [9.284, 9.5, 9.654], [0.914, 7.954, 11.235], [2.877, 8.909, 13.344], [0.302, 5.01, 11.315], [3.814, 0.082, 8.44], [1.738, 9.137, 7.516], [10.431, 5.275, 9.762], [3.899, 6.036, 16.342], [4.861, 6.395, 10.621], [9.212, 0.92, 13.62], [6.596, 9.354, 11.258], [0.465, 4.179, 5.851], [3.65, 2.209, 5.574], [6.592, 7.785, 11.823], [7.503, 9.734, 23.242], [2.255, 2.723, 23.26], [7.851, 8.01, 19.178], [2.256, 9.727, 23.248], [4.699, 6.22, 23.309], [2.545, 7.789, 19.168], [6.128, 2.723, 21.768], [9.943, 2.726, 23.306], [7.503, 2.73, 23.236], [0.883, 9.728, 21.776], [9.944, 6.23, 23.3], [2.739, 4.635, 14.478], [8.042, 4.892, 14.387], [9.092, 7.731, 17.438], [3.619, 2.793, 19.426], [2.834, 2.728, 14.785], [7.54, 4.472, 19.107], [2.255, 6.23, 23.258], [4.699, 2.718, 23.304], [0.885, 2.729, 21.785], [2.422, 4.41, 19.225], [8.768, 2.674, 18.984], [10.268, 4.477, 21.49], [5.492, 9.798, 17.478], [2.291, 7.975, 21.296], [1.519, 9.658, 19.512], [8.932, 9.873, 18.999], [3.642, 6.001, 19.101], [7.54, 7.977, 21.291], [10.333, 6.168, 18.056], [10.266, 7.979, 21.484], [1.157, 6.202, 19.702], [2.294, 4.48, 21.303], [8.798, 7.978, 22.873], [3.547, 0.97, 22.881], [7.675, 1.004, 19.244], [3.935, 0.577, 18.078], [7.541, 4.485, 21.287], [4.922, 2.521, 17.934], [4.698, 9.72, 23.306], [6.381, 9.779, 19.593], [9.944, 9.728, 23.299], [8.794, 0.978, 22.87], [7.538, 0.978, 21.284], [6.486, 1.147, 17.621], [3.332, 2.992, 16.769], [10.267, 0.981, 21.486], [5.012, 0.971, 21.485], [3.58, 10.319, 13.542], [6.571, 8.078, 17.677], [5.017, 4.474, 21.494], [3.547, 7.97, 22.882], [6.338, 2.682, 19.698], [5.227, 6.479, 17.75], [8.795, 4.477, 22.873], [2.261, 1.089, 19.111], [6.129, 9.724, 21.774], [1.078, 2.774, 19.643], [4.869, 2.663, 14.703], [1.313, 7.668, 17.581], [2.291, 0.982, 21.296], [5.015, 7.971, 21.491], [4.092, 8.335, 18.06], [7.505, 6.229, 23.252], [6.394, 6.272, 19.576], [0.886, 6.228, 21.782], [6.134, 6.224, 21.779], [3.55, 4.471, 22.886], [8.394, 6.298, 15.784], [6.432, 6.104, 16.107], [8.301, 7.604, 14.19], [3.204, 2.551, 12.632], [0.868, 1.028, 17.681], [1.974, 6.377, 15.543], [1.431, 3.891, 11.423], [8.913, 6.232, 19.533], [10.295, 2.922, 17.565], [6.183, 9.877, 15.629], [6.864, 2.872, 12.693], [7.857, 9.704, 14.421], [1.144, 4.595, 17.666], [8.741, 3.067, 13.55], [10.533, 9.516, 17.6], [10.393, 6.07, 15.877], [5.861, 4.343, 17.838], [5.075, 4.879, 14.945], [7.906, 6.134, 12.71], [8.762, 4.82, 17.455], [0.683, 6.488, 11.925], [6.683, 10.227, 12.602], [9.501, 2.436, 15.612], [5.02, 1.243, 13.06]]}, "run_times": ["melt and quench of 2 cells with the learned potential PET-MAD, 64 runs (164 atoms): 2,737 to 4,659 s each on 4 vCPUs (AMD EPYC, Intel Xeon).", "r²SCAN relaxation, 128 runs (164 atoms): 130 to 1,307 s each on 16 vCPUs (AMD EPYC, Intel Xeon).", "HSE06 single point, 4 runs (164 atoms): 473 to 563 s each on 16 vCPUs (AMD EPYC)."]}